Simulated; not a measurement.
{"formula": "RbKZnPb", "space_group": "Amm2", "property": "effective masses", "method": {"name": "r²SCAN without spin–orbit coupling or phonons, as the bare bands' conductivity masses, averaged over each edge's carriers at 300 K", "program": "The DFT code and BoltzTraP2 26.3.1", "known_error": "In our tests against HSE06 with spin–orbit coupling, r²SCAN's mean masses were 8% off for the electrons of 12 semiconductors and 13% off for the holes of nine, which were mostly too light."}, "notes": ["A carrier's mass is the harmonic mean over directions.", "The distance to the next band is the least at one k-point, among the states within 0.1 eV of the edge.", "Spin–orbit coupling on its heavy atoms can change the masses markedly.", "Coordinates of k are in the reciprocal axes of the conventional cell.", "The remaining notes are on the crystal's structure and ground state.", "Without spin–orbit coupling, the gap in r²SCAN of a compound of Pb, Bi or Po can be far wider than the real one, as it is in PbTe and Bi₂Te₃."], "structure": {"cell": {"a": 6.618, "b": 11.256, "c": 8.296}, "sites": [["Rb", "4d", 0, 0.1691, 0], ["K", "4e", 0.5, 0.1681, 0.3094], ["Zn", "4c", 0.249, 0, 0.6515], ["Pb", "2a", 0, 0, 0.4007], ["Pb", "2b", 0.5, 0, 0.9014]], "relaxed_in": "r²SCAN", "starting_structure": "a calculated one from the Open Quantum Materials Database"}, "values": {"electron_mass_mₑ": 0.48, "electron_masses_by_direction_mₑ": {"along a": 0.35, "along b": 0.39, "along c": 1.1}, "electron_density_of_states_mass_mₑ": 0.47, "effective_density_of_conduction_states_at_300_K_per_cm3": 8.1e+18, "conduction_bottom_at": "Γ", "distance_to_the_next_conduction_band_eV": 0.15, "hole_mass_mₑ": 0.99, "hole_masses_by_direction_mₑ": {"along b": 0.66, "along a": 0.87, "along c": 2.8}, "hole_density_of_states_mass_mₑ": 1.1, "effective_density_of_valence_states_at_300_K_per_cm3": 3e+19, "valence_top_at": "zone-boundary point k = (0, 1, 0)", "distance_to_the_next_valence_band_eV": 0.5}, "ground_state": {"method": "r²SCAN", "program": "dft", "energy_above_hull_meV_per_atom": 11, "magnetic_order": "none"}, "run_times": {"this_property": ["r²SCAN single point with band energies, 2 runs (8 atoms, 72 k-points): 11 s (bands at 36 k-points) and 14 s (bands at 47 k-points) on 4 vCPUs (AMD EPYC).", "r²SCAN single point with band energies, 4 runs (8 atoms, 72 k-points): from 11 s (bands at 253 k-points) to 33 s (bands at 320 k-points) on 16 vCPUs, summing to 77 s.", "BoltzTraP2, band interpolation and Boltzmann transport (8 atoms, 5 bands, 516 irreducible k-points): 16 s on 4 vCPUs (AMD EPYC).", "Together these used 23 vCPU-minutes."]}}